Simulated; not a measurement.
{"step": "NH2NH* → NHNH* + H*", "face": "W(110)", "about": "Part of a network of reactions for the thermal atomic layer deposition of W on itself. The slab was cut from the crystal at rev-vdW-DF2's lattice (a = 3.172 Å), and is 6.7 Å thick, with its lowest 50% of atoms held. In rev-vdW-DF2's tests of this slab with Cl, CO and an adatom, a finer k-mesh than the energies' moved an energy of adsorption by up to 0.04 eV (2.1%), a wider cell (where the site was the same) by 0.010 eV (0.5%), and more held layers by 0.02 eV (0.8%), where the percentages are of those energies' mean size.", "method": "Plane-wave PAW DFT in our DFT code. rev-vdW-DF2 made the structures and vibrations, from starts that learned potentials proposed, and r²SCAN+rVV10, optB88-vdW and RPBE are single points on those structures. optB88-vdW is close kin to rev-vdW-DF2, so their agreement shows little, and RPBE has no dispersion, so it binds large fragments too weakly. A star marks what is adsorbed. Each fragment is alone in its cell on a clean face, where a film that grows is crowded and rough. Energies are electronic, with no zero-point energy unless they say so. The slab is W64, with its lowest 32 atoms held, in a cell of 1.14 nm² by 22.5 Å, with a dipole correction. Its k-mesh is 3×3 for structures and 3×3 for energies, which are extrapolated from a Gaussian smearing of 0.2 eV. Each energy had a search for lower electronic states. rev-vdW-DF2's also tested for a magnet, and the other methods have spin only where it found one. Wavenumbers are with the slab held still, so by the reduced mass the stretch of a bond to one of its atoms is too low, by up to about half where that atom is much the lighter. Reactants and products are each at their lowest found, and apart, from runs that aren't among those timed here. Atoms count as bonded within 1.22 times the sum of their covalent radii plus 0.1 Å, and hollows of different stacking aren't told apart.", "search": "The learned potential PET-MAD began 18 scans and 40 guesses with the bonds half made, and refined the lowest, which it also tried at 24 other places. Another learned potential climbed from 32 copies of the lowest tops. DFT tried 2 of the lowest paths, and a lower one may exist. Moves between sites and conformers are taken to be faster than the step. One calculator jumped between all these structures, which is the likely cause of any warning on its trajectory's energy.", "known_errors": ["Against 15 barriers of small molecules on Ru, Rh, Ir and NiAl, derived from measurements (three are those of functionals that match molecular beams, one of them RPBE), the mean absolute error was 0.41 eV (46% of the mean size) in rev-vdW-DF2, 0.50 (55%) in r²SCAN+rVV10, 0.35 (39%) in optB88-vdW and 0.16 (18%) in RPBE. On average rev-vdW-DF2 put the 7 from the gas 0.56 eV (77%) too low, the 5 splittings on the surface 0.29 eV (31%) too low and the 3 recombinations 0.28 eV (22%) too high. In rev-vdW-DF2, 29 differences between them of over 0.2 eV (0.87 on average) were 58% off, and 86% had the right sign. So rev-vdW-DF2 missed our pass mark (0.2 eV and 25%, with differences under 50% off and 85% right in sign). RPBE met it. Trends between faces are barely tested. No measured case had a halogen, a precursor or a large ligand, or was on Mo or a silicide.", "A random 162 steps were searched again on PET-MAD alone, about three times as hard and from another seed. In rev-vdW-DF2 its top was over 0.1 eV lower (about 14% of a typical barrier) in 24, and that much higher in 11. Only 10 of the lower ones were converged saddles that lead to the products, and those were at most 0.5 eV lower.", "As a test of the program alone, VASP made r²SCAN+rVV10 single points on the same structures for 1099 steps of smaller fragments without spin. Its barriers differed from our DFT code's by a mean 0.004 eV (0.6% of their mean size), and by at most 0.03."], "outcome": "The top is a saddle that was converged on DFT's forces, with a negative curvature along its mode. DFT relaxations from its two sides gave the structures before and after it. Those could stop at 0.05 eV/Å, so either may be a shelf and no true minimum.", "top_above_the_reactants_eV": {"rev-vdW-DF2": 1.02, "r²SCAN+rVV10": 1.08, "optB88-vdW": 1.08, "RPBE": 1.08, "range": "0.06 eV, 6% of their mean size (0.06 eV without RPBE)"}, "reaction_energy_eV": {"rev-vdW-DF2": -0.81, "r²SCAN+rVV10": -0.98, "optB88-vdW": -0.77, "RPBE": -0.71, "range": "0.27 eV, 33% of their mean size (0.21 eV without RPBE)", "signs": "agree"}, "rates": {"about": "By transition-state theory, at kT/h over the highest in free energy of the top and the two sides, with no tunnelling, diffusion or count of equivalent paths. Where two fragments meet, a constant is per site, and is to be multiplied by both coverages. The adsorbate's atoms vibrate harmonically on a rigid slab, with imaginary modes and those under 50 cm⁻¹ raised to that, which understates the entropy of what is loosely bound.", "°C": [200, 300, 400], "forward": {"rev-vdW-DF2_zero_point_change_to_the_top_eV": -0.25, "rev-vdW-DF2_prefactor_over_the_top_at_300_°C_per_s": "1.5e+13", "log10_rate_constant_per_s": {"rev-vdW-DF2": [4.8, 6.4, 7.5], "r²SCAN+rVV10": [4.2, 5.9, 7.1], "optB88-vdW": [4.3, 5.9, 7.1], "RPBE": [4.2, 5.9, 7.0], "range": [0.6, 0.5, 0.5], "range_without_RPBE": [0.6, 0.5, 0.4]}}, "backward": {"rev-vdW-DF2_zero_point_change_to_the_top_eV": -0.06, "rev-vdW-DF2_prefactor_over_the_top_at_300_°C_per_s": "1.6e+13", "log10_rate_constant_per_s": {"rev-vdW-DF2": [-5.8, -2.4, 0.0], "r²SCAN+rVV10": [-8.1, -4.3, -1.7], "optB88-vdW": [-5.9, -2.5, -0.1], "RPBE": [-5.3, -2.0, 0.3], "range": [2.8, 2.3, 2.0], "range_without_RPBE": [2.3, 1.9, 1.7]}}}, "in_rev-vdW-DF2": {"apart": {"NH2NH*": "N to 2 W; N to 1 W", "H*": "H to 3 W", "NHNH*": "N to 2 W (×2)"}, "along_the_path": {"before": {"eV_against_the_top_on_the_structures_mesh": -1.03, "parting_N3–H4_Å": 1.03, "bonded": "N to 2 W; N to 1 W"}, "top": {"eV_against_the_top_on_the_structures_mesh": 0.0, "parting_N3–H4_Å": 1.39, "bonded": "N to 2 W; N to 1 W; H to 2 W"}, "after": {"eV_against_the_top_on_the_structures_mesh": -1.47, "parting_N3–H4_Å": 2.88, "bonded": "N to 2 W (×2); H to 3 W"}}, "at_the_top": {"bonds_to_the_slab_Å": {"N1–W(s)": [2.15, 2.22], "N3–W(s)": [2.14], "H4–W(s)": [2.06, 2.13]}, "own_bonds_Å": {"N1–H2": 1.03, "N1–N3": 1.43, "N3–H5": 1.03}, "bader_charge_e": -0.82, "bader_charges_e": {"N1": -0.85, "H2": 0.38, "N3": -0.74, "H4": 0.01, "H5": 0.38}, "work_function_eV": {"clean": 5.02, "with_it": 4.39}, "d_band_centre_of_the_bonded_atoms_when_clean_eV": 0.0, "largest_move_of_a_slab_atom_Å": 0.11, "wavenumbers_cm-1": "1433i 199 237 303 436 460 517 656 791 937 1063 1178 1326 3305 3349", "structure_Å": "N1 0.00 0.00 1.72; H2 0.06 0.55 2.59; N3 -0.23 -1.39 1.97; H4 0.98 -1.93 1.57; H5 -0.72 -1.58 2.86; W(s) 1.46 0.29 0.08; W(s) -1.31 0.38 0.07; W(s) -0.37 -2.34 0.06; W(s) 2.39 -2.30 0.01"}}, "run_times": ["a search for a fragment's poses with the learned potential PET-MAD (69 atoms): 136 s on 16 vCPUs (Intel Xeon).", "a search for a step's saddles with the learned potential PET-MAD (69 atoms): 533 s on 16 vCPUs (AMD EPYC).", "rev-vdW-DF2 search for a saddle and its ends in our DFT code, with the learned potential PET-MAD choosing the steps (69 atoms): 1,130 s on 16 vCPUs (AMD EPYC).", "rev-vdW-DF2 relaxation of a slab in our DFT code (64 atoms): 78 s on 16 vCPUs (Intel Xeon).", "rev-vdW-DF2 single point on a slab in our DFT code, with a search for lower electronic states, 3 runs (64 to 69 atoms): 35 to 337 s each on 16 vCPUs (AMD EPYC).", "r²SCAN+rVV10 single point on a slab in our DFT code, with a search for lower electronic states, 2 runs (64 to 69 atoms): 173 to 196 s each on 16 vCPUs (AMD EPYC, Intel Xeon).", "optB88-vdW single point on a slab in our DFT code, with a search for lower electronic states, 2 runs (64 to 69 atoms): 72 to 75 s each on 16 vCPUs (AMD EPYC).", "RPBE single point on a slab in our DFT code, with a search for lower electronic states, 2 runs (64 to 69 atoms): 36 to 84 s each on 16 vCPUs (AMD EPYC, Intel Xeon).", "searches for saddles and their ends with a learned potential, and not DFT (69 atoms): 13 s on one shared H100.", "rev-vdW-DF2 force constants of an adsorbate by finite differences in our DFT code (69 atoms): 2,210 s on 16 vCPUs (Intel Xeon)."]}